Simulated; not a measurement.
{"formula": "Sc6Ga2CO", "space_group": "P4/mmm", "property": "plasma frequency and Fermi velocity", "method": {"name": "r²SCAN", "program": "The DFT code and BoltzTraP2 26.3.1", "known_error": "In our tests on 28 metals, its plasma frequencies missed the measured ones by 13% in the median and were mostly too high, most of all in the magnets Fe and FeSn, at 1.7 and 2.6 times the measured."}, "notes": ["BoltzTraP2 interpolated the bands from 126 irreducible k-points. The sums over the Fermi surface are at 300 K, without spin–orbit coupling. The plasma frequency is Drude's, unscreened. All electrons are taken to have one mean free path λ, which isn't calculated. Correlations that make electrons heavier are left out."], "values": {"plasma_frequency_eV": 2.73, "rms_fermi_velocity_1e5_m_per_s": 3.05, "resistivity_times_mean_free_path_1e-16_ohm_m2": 20.8, "lowest_plasma_frequency_eV": 2.61, "highest_plasma_frequency_eV": 2.79, "resistivity_times_mean_free_path_along_best_axis_1e-16_ohm_m2": 19.9, "resistivity_times_mean_free_path_along_worst_axis_1e-16_ohm_m2": 22.6}, "structure": {"cell": {"a": 4.404, "c": 8.801}, "sites": [["Sc", "2e", 0, 0.5, 0.5], ["Sc", "2f", 0, 0.5, 0], ["Sc", "2g", 0, 0, 0.2495], ["Ga", "2h", 0.5, 0.5, 0.2555], ["C", "1a", 0, 0, 0], ["O", "1b", 0, 0, 0.5]], "relaxed_in": "r²SCAN", "starting_structure": "a calculated one from the Alexandria database"}, "ground_state": {"method": "r²SCAN", "program": "dft", "energy_above_hull_meV_per_atom": 23, "magnetic_order": "none"}, "notes_on_the_results": {"notes": ["The plasma frequency is 2.79 eV in the ab plane and 2.61 along c, with a root mean square of 2.73. On their own k-mesh, these sums have 0.52 states per eV and atom at the Fermi level.", "The resistivity times λ is 19.9 × 10⁻¹⁶ Ω m² in the ab plane and 22.6 along c, with a harmonic mean of 20.8.", "The remaining notes are on the crystal's structure and ground state.", "The crystal lies 23 meV per atom above another structure of this formula, one built by analogy with a form of Sc₆Al₂CO, in space group Fm-3m."]}, "run_times": {"this_property": ["r²SCAN single point with band energies (10 atoms, 294 k-points, bands at 56 k-points): 17 s on 4 vCPUs (AMD EPYC).", "r²SCAN single point with band energies, 2 runs (10 atoms, 294 k-points): 12 s (bands at 126 k-points) and 14 s (bands at 320 k-points) on 16 vCPUs (AMD EPYC).", "BoltzTraP2, band interpolation and Boltzmann transport, 2 runs (10 atoms, 4 bands): 2 s (126 irreducible k-points) and 3 s (56 irreducible k-points) on 4 vCPUs (Intel Xeon).", "Together these used 8.4 vCPU-minutes."]}}